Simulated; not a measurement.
{"formula": "LiBa2PuO6", "space_group": "Fm-3m", "property": "refractive index and optical absorption", "method": {"name": "r²SCAN by independent particles, moved to HSE06's gap, without excitons, local fields, phonons or spin–orbit coupling", "program": "dft", "known_error": "We have no test on magnets, and in our tests on 54 other crystals with direct gaps over 1.2 eV, it missed the refractive index measured below the gap by 3% on average."}, "notes": ["In a magnet one shift for all transitions is crude, and those within an ion's own shell, which colour many such crystals, are missing. Its magnetic order, with its orbitals, has less symmetry than the given structure, and so adds to any difference between polarisations. Domains, or warmth, would average that part out. With Pu, spin–orbit coupling could lower the edge by anything from almost nothing to about 1.2 eV, and no value from this spectrum is corrected for that. If p, d or f levels of Pu form a band edge, spin–orbit coupling mixes them, which can brighten a weak or forbidden transition, though not one that parity forbids. r²SCAN misplaces the f levels of Pu, so the transitions from or to them are unreliable.", "Spin–orbit coupling, which is left out, splits a partly filled f shell, and may change the gap and this spectrum markedly.", "The onsets share the error of HSE06's gap. We have no test on such magnets, and in our tests on four magnetic dioxides of actinides HSE06 missed the measured gap by 0.3 eV on average.", "The remaining notes are on the crystal's structure and ground state.", "A partly filled 5f shell has several states in r²SCAN, and a calculation can end in one that is up to 0.1 eV per atom above the lowest, with another gap and another ranking of the magnetic orders.", "r²SCAN puts the filled 5f levels of plutonium too high and the empty ones too low, so the real gap may be much wider than r²SCAN's, as it was by 1.5 to 2 eV in our tests of three dioxides.", "With spin–orbit coupling a gap in r²SCAN is usually too narrow, so it needn't be nearer the real one than the gap without.", "r²SCAN can choose the wrong magnetic order, or give one to a crystal that really has none."], "caution": "Some of these results are doubtful; see the notes after them.", "structure": {"cell": {"a": 8.342}, "sites": [["Li", "4a", 0, 0, 0], ["Ba", "8c", 0.25, 0.25, 0.25], ["Pu", "4b", 0.5, 0.5, 0.5], ["O", "24e", 0.2606, 0, 0]], "relaxed_in": "r²SCAN", "starting_structure": "a calculated one from the Alexandria database"}, "values": {"refractive_index_at_long_wavelengths": 2.13, "electronic_permittivity": 4.55, "refractive_index_at_589_nm": 2.22, "abbe_number": 15, "onset_of_direct_absorption_at_1_per_μm_eV": 3.36, "onset_above_band_gap_eV": 0.06, "onset_of_direct_absorption_at_10_per_μm_eV": 3.46, "direct_absorption_at_589_nm_per_μm": 0, "efficiency_of_an_ideal_solar_cell_0.5_μm_thick_by_direct_absorption_percent": 2.0}, "ground_state": {"method": "r²SCAN", "program": "dft", "energy_above_hull_meV_per_atom": 0, "magnetic_order": "antiferromagnetic"}, "notes_on_the_results": {"notes": ["Every transition is moved up by 1.23 eV, which makes the least direct gap 3.31 eV, as in HSE06. That is also its band gap, to within 0.02 eV.", "The transition across r²SCAN's least direct gap is forbidden or nearly so: its Kane energy 2|p|²/m is under 0.01 eV. The first transition at that point whose mean Kane energy is 1 eV or more lies 2.81 eV higher.", "The polarisations' onsets lie close together: their spread, from where one reaches 1 per μm to where all do, is 0.04 eV.", "Up to 10 eV, the mean ε₂, smoothed by 0.1 eV, has peaks of 3.8 at 4.1 eV, 7.4 at 6.2 eV, 4.3 at 7.5 eV and 3.5 at 9.2 eV.", "The order of its spins splits polarisations that the given structure makes alike, so the spread of the onsets is unsure, and the birefringence may owe something to that order.", "The remaining notes are on the crystal's structure and ground state.", "The crystal's relaxation began in space group C2/m with 10 atoms in the primitive cell, and ended within 0.03 Å of the higher symmetry of space group Fm-3m.", "The ground state's moments on plutonium are the spins alone, without the orbital moments that spin–orbit coupling brings. The real moments on plutonium, and their order, may be quite different, or they may vanish."]}, "run_times": {"this_property": ["HSE06 single point with band energies, 2 runs (20 atoms, 24 k-points, bands at 7 k-points, spin-polarised): 4.7 to 5.6 min each on 16 vCPUs (AMD EPYC).", "PBEsol+U single point, 2 runs (20 atoms, 8 k-points, spin-polarised): 13 to 18 s each on 4 vCPUs (AMD EPYC).", "PBEsol+U search for the lowest filling of the orbitals (20 atoms, 8 k-points, spin-polarised, light settings): 11 s on 4 vCPUs (AMD EPYC).", "r²SCAN single point with independent-particle optics, 2 runs (20 atoms, 150 k-points, spin-polarised): 75 s (1 k-point for the optics, 73 empty bands) and 15 min (106 empty bands, k·p interpolation between the k-points) on 16 vCPUs (AMD EPYC).", "Together these used 7.2 vCPU-hours."]}}